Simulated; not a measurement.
{"formula": "NaMn2InCl6", "space_group": "C2/c", "property": "magnetic ordering temperature, exchange couplings and magnons", "method": {"name": "r²SCAN+U+rVV10 (U = 1.7 eV on Mn) fit to collinear orders' energies, with a classical Monte Carlo", "program": "The DFT code and UppASD 6.0.2", "known_error": "On oxides and fluorides with a U it was mostly too low, and came within a quarter of the measured ordering temperature for 7 of 9 in our first test but only 1 of 11 in a second, where it gave 0.1 to 2 times the measured one, and it was far too high for a ferromagnetic iodide."}, "notes": ["The couplings are from the energies of collinear orders, with the relaxed crystal held. 17 runs were made, in cells of up to 40 atoms. The k-meshes have 12 to 24 points.", "The magnons are from linear spin-wave theory without anisotropy.", "The Curie–Weiss temperature is much rougher than an ordering temperature, and can have the wrong sign where couplings compete.", "A coupling's neighbours are the number of such pairs that an atom of its first site has, on average.", "With the same couplings, quantum spins S would have mean-field and Curie–Weiss temperatures (S + 1)/S times as large as these classical ones.", "With a U the couplings and magnons may still be too strong. Classical spins order too low, which can hide that in the temperature.", "The remaining notes are on the crystal's structure and ground state.", "In our tests on five chlorides and bromides, the gap in r²SCAN with a U was up to 1.5 eV too narrow.", "r²SCAN+U+rVV10 can choose the wrong magnetic order, or give one to a crystal that really has none."], "caution": "Some of these results are doubtful; see the notes after them.", "structure": {"cell": {"a": 13.606, "b": 11.359, "c": 6.942, "beta": 99.76}, "sites": [["Na", "4e", 0, 0.1949, 0.25], ["Mn", "8f", 0.1684, 0.1427, 0.8593], ["In", "4e", 0, 0.5495, 0.25], ["Cl", "8f", 0.1034, 0.2705, 0.5914], ["Cl", "8f", 0.1535, 0.3322, 0.0806], ["Cl", "8f", 0.1307, 0.0348, 0.1449]], "relaxed_in": "r²SCAN+U+rVV10 (U = 1.7 eV on Mn)", "starting_structure": "a calculated one from the Alexandria database"}, "values": {"neel_temperature_K": 24, "mean_field_temperature_K": 54, "curie_weiss_temperature_K": -59, "model_keeps_the_order": true, "magnon_bandwidth_meV": 5.4, "fastest_magnon_speed_km_per_s": 2.5, "slowest_magnon_speed_km_per_s": 0.75, "mean_spins_with_what_they_induce_μB": {"Mn": 5.0}, "chief_couplings": [{"pair": "Mn–Mn", "distance_Å": 3.64, "neighbours": 1, "spins": "opposed", "J_meV": -2.88}, {"pair": "Mn–Mn", "distance_Å": 4.75, "neighbours": 2, "spins": "opposed", "J_meV": -5.7}, {"pair": "Mn–Mn", "distance_Å": 6.19, "neighbours": 1, "spins": "opposed", "J_meV": -0.26}, {"pair": "Mn–Mn", "distance_Å": 6.37, "neighbours": 2, "spins": "parallel", "J_meV": -0.12}, {"pair": "Mn–Mn", "distance_Å": 6.94, "neighbours": 2, "spins": "parallel", "J_meV": -0.19}]}, "ground_state": {"method": "r²SCAN+U+rVV10", "program": "dft", "energy_above_hull_meV_per_atom": 80, "magnetic_order": "antiferromagnetic"}, "notes_on_the_results": {"notes": ["They are fitted to E = −Σ J e·e over pairs of unit vectors, so a positive J favours parallel spins. There are 7 couplings, out to 6.9 Å, which take in those of longer bonds. Of the couplings, 2 are too small to tell from none, and taken as none. The fit misses the energies by 0.16 meV per spin, where those energies span 15 meV per spin. So large a misfit could hide weak couplings that matter, so the results are rough.", "All of one atom's couplings add up to: Mn +13.9 meV. In such a sum each counts as positive where it favours this order. In the model, parallel spins lie 15 meV per spin above this order, with the structure held.", "In the model this order is stable against every small turn, so no spiral, canting or other order lies lower.", "The remaining notes are on the crystal's structure and ground state.", "The crystal's relaxation moved far from the starting structure."]}, "run_times": {"this_property": ["r²SCAN+U+rVV10 single point, 17 runs (spin-polarised): from 9 s (20 atoms, 24 k-points) to 41 s (40 atoms, 12 k-points) on 16 vCPUs, summing to 6.0 min.", "UppASD, classical Heisenberg Monte Carlo temperature scan with the model's ground state and spin waves (4 spins and 16 couplings per cell, supercells of some thousands of spins): 23 s on 16 vCPUs (AMD EPYC).", "Together these used 1.7 vCPU-hours."]}}